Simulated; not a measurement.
{"formula": "Cu2HgSiSe4", "space_group": "Pmn2_1", "property": "point defect", "of": {"defect": "Al on Si's site"}, "method": {"name": "HSE06 supercell at one k-point, with the atoms held where r²SCAN left them after a search in PBEsol, and corrected for its size", "program": "VASP 6.6.1, with our DFT code for the band gap and the permittivities, our DFT code for the step to the valence-band top, and pydefect 0.10.1 for the correction", "known_error": "Only two deep acceptors' levels were checked, which were 0.06 and 0.13 eV deeper than measured. Any check of this hybrid's levels against measurement, here or in the notes, used r²SCAN's step from the supercell's highest filled level to the valence-band top. None was repeated with the hybrid's own step, which is used here. That step is calculated in our DFT code, and is taken to be the same in VASP."}, "notes": ["Only the nearest neighbours are listed, so longer bonds may be left out.", "The remaining notes are on the crystal's structure and ground state.", "The ground state's two gaps alone don't show whether spin–orbit coupling has inverted the bands.", "r²SCAN puts Cu's and Ag's filled d levels too high, so such a compound's gap is typically 0.6 to 1.1 eV too narrow, and can close."], "caution": "Some of these results are doubtful; see the notes after them.", "values": {"host_band_gap_eV": 1.05, "stable_charges": [0, -1], "transition_levels": [{"charges": "0/-1", "above_valence_band_eV": null, "below_conduction_band_eV": null}]}, "structure": {"cell": {"a": 8.035, "b": 6.81, "c": 6.589}, "sites": [["Cu", "4b", 0.2517, 0.1738, 0], ["Hg", "2a", 0, 0.6493, 0.002], ["Si", "2a", 0, 0.3214, 0.4939], ["Se", "2a", 0, 0.2886, 0.8426], ["Se", "2a", 0, 0.6492, 0.4066], ["Se", "4b", 0.2268, 0.1574, 0.3642]], "relaxed_in": "r²SCAN", "starting_structure": "a calculated one from the Materials Project"}, "ground_state": {"method": "r²SCAN", "program": "our DFT code", "energy_above_hull_meV_per_atom": 0, "magnetic_order": "none"}, "notes_on_the_results": {"notes": ["Charges from +1 to −1 were calculated, in a supercell of 48 atoms whose images lie 9.5 Å apart. There, at one mean-value k-point, away from Γ, VASP relaxed six defect structures with PBEsol, and then, with r²SCAN, the best at each charge that the defect held. A relaxation stops, often at its first step in the second functional, once it is predicted to gain under 4 meV more in the first or 8 meV in the second, and that gain is counted. One that runs out of steps may have up to 50 meV left. The size correction (after Kumagai and Oba) uses a static permittivity of 11.8 to 17.4 by axis, from our DFT code's perturbation theory with r²SCAN. That functional gives this crystal a direct gap of only 0.30 eV, so the permittivity is a rough one, from a coarse k-mesh that avoids the points of high symmetry.", "VASP then ran HSE06 on two of the defect's structures and on the perfect cell, with the atoms held. Those are the states that were stable in r²SCAN or might become so, and the hybrid hasn't tested any other charge. The valence-band top is the perfect cell's highest level, moved by HSE06's own step from its k-point to the true top, and the gap of 1.0 eV is HSE06's by our DFT code. These values leave out spin–orbit coupling, which narrows the ground state's gap by 0.02 eV. The step from the perfect cell's highest filled level to the valence-band top is 0.25 eV, by two HSE06 runs in our DFT code on r²SCAN's structures: the perfect supercell at its one k-point, and the crystal's own cell on a k-mesh. Having only one k-point shifts that level, usually downwards through the exact exchange, and counting the step from it cancels that error.", "A carrier is widely spread in the hybrid. In so small a cell its exchange with itself and the size correction then make its level too deep, so that isn't settled. In our tests such acceptors came out 0.15 to 0.35 eV deeper than measured.", "As the Fermi level rises through the gap, the defect's charge goes from 0 to −1. (0/−1) isn't settled, and came out 0.06 eV above the valence-band top and 0.98 eV below the conduction-band bottom. No positive state was found to be stable in the gap.", "Counting from the valence-band top, the study from r²SCAN's energies, in the same gap, has (0/−1) shallow, about 0.037 eV from the valence-band top by a hydrogen-like model.", "At a charge of −1, it has 4 Se at 2.38 Å, where Si had 4 Se at 2.30 Å. At a charge of 0, with one unpaired electron, it has 4 Se at 2.38 Å, where Si had 4 Se at 2.30 Å.", "At a charge of 0 a carrier has a wide orbital, which in so small a cell gains up to 0.12 eV too much by exchange with itself, so it may be bound that much less."]}, "run_times": {"this_property": ["Our DFT code, HSE06 single point with band energies (16 atoms, 54 k-points, bands at 1 k-point): 3.5 min on 16 vCPUs (AMD EPYC).", "Our DFT code, r²SCAN single point with band energies (16 atoms, 54 k-points, bands at 4 k-points): 27 s on 4 vCPUs (AMD EPYC).", "Our DFT code, r²SCAN DFPT permittivity and Born charges with their ground state (16 atoms, 36 k-points): 6.0 min on 16 vCPUs (AMD EPYC).", "Our DFT code, r²SCAN DFPT Γ-point phonons with their ground state (16 atoms, 36 k-points): 62 min on 16 vCPUs (AMD EPYC).", "pydefect, finite-size charge corrections, 6 runs: 2 to 3 s each on 4 vCPUs, summing to 14 s.", "Our DFT code, HSE06 single point of the perfect supercell for the step to the valence-band top (48 atoms, 1 k-point): 37 s on 16 vCPUs (Intel Xeon).", "Our DFT code, HSE06 single point with band edges for the step to the valence-band top (16 atoms, 48 k-points): 28 s on 16 vCPUs (Intel Xeon).", "Its runs, timed or not, include those on the perfect crystal, and the semilocal search for the defect's structures."]}}